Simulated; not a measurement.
{"formula": "Ca4IrO6", "space_group": "R-3c", "property": "phonon spectrum", "method": {"name": "harmonic phonons by finite displacements in r²SCAN", "program": "The DFT code for the forces and phonopy 4.13 for the interpolation, with our own scripts for the force constants and sums", "known_error": "In our tests on crystals that r²SCAN makes magnetic metals, the highest optical frequency at Γ, without any longitudinal shift, was typically 4% from the measured one and at worst 19% (12 crystals), but it gave a stable ferromagnet (hcp Co) a large imaginary mode in two programs."}, "notes": ["The force constants are from frozen waves at 6 distinct wavevectors, on a superlattice that is at least 13 Å across.", "The k-mesh stands for a supercell 45 Å across, and not the 48 or more that we aim at in a metal, to keep within our limits on one calculation's memory and time.", "Its magnetic state has less symmetry than its space group, as has any distortion that comes with it, which can split modes, and where it makes two kinds of one named point, the softer is listed.", "The electrons are smeared by 0.15 eV, which weakens any anomaly that comes from the Fermi surface.", "The sums over the modes are given whether or not the crystal survives to each temperature, and leave out anharmonicity, thermal expansion, the electrons' part and the spins' part.", "The k-points can move a metal's low modes far: in our tests a denser mesh raised one by half in one metal, and made a large imaginary one real in another.", "The spectrum is that of this magnetic state, and weak moments that the real metal lacks could hide an instability.", "An instability that the Fermi surface causes between the calculated wavevectors could be missed, as could a weak one to a uniform strain.", "The Debye temperature is that of a Debye spectrum with the same mean frequency, and can lie far from the usual one, which rests on the sound waves.", "The dispersion's lines are in the reciprocal axes of the conventional cell, and run from Γ up to the wave that doubles the primitive cell. A point with * is interpolated, which is least sure for the lowest branches, and can make a real mode imaginary. The moments make some equivalent directions unlike. Each line is only one of those, and its indices don't say which.", "Wavevectors q are in the reciprocal axes of the conventional cell.", "The values leave out spin–orbit coupling.", "The remaining notes are on the crystal's structure and ground state.", "The ground state's two gaps alone don't show whether spin–orbit coupling has inverted the bands.", "Without a U, r²SCAN can turn an insulating oxide or halide with moments into a metal.", "The magnetic orders were compared without spin–orbit coupling, which is strong on Ir, and can change which is lowest.", "r²SCAN can give a metal moments that are too large, or that the real one lacks, and can choose the wrong order."], "caution": "Some of these results are doubtful; see the notes after them.", "structure": {"cell": {"a": 9.328, "c": 11.144}, "sites": [["Ca", "6a", 0, 0, 0.25], ["Ca", "18e", 0.3615, 0, 0.25], ["Ir", "6b", 0, 0, 0], ["O", "36f", 0.0321, 0.1918, 0.3959]], "relaxed_in": "r²SCAN", "starting_structure": "a measured one from the Crystallography Open Database"}, "values": {"has_imaginary_modes": false, "highest_frequency_cm-1": 645, "optical_frequencies_at_gamma_cm-1": [116, 116, 118, 123, 149, 153, 155, 159, 161, 161, 172, 173, 176, 176, 182, 188, 208, 211, 214, 220, 225, 234, 238, 242, 246, 253, 263, 263, 265, 266, 286, 296, 302, 311, 314, 316, 322, 332, 334, 340, 342, 378, 380, 382, 383, 399, 403, 422, 423, 435, 465, 497, 503, 503, 509, 538, 539, 549, 563, 563, 590, 592, 645], "frequencies_at_zone_boundary_cm-1": {"q = (1/2, 0, 1/2)": [63, 69, 83, 86, 129, 129, 143, 145, 148, 153, 159, 164, 166, 167, 178, 181, 182, 188, 191, 193, 204, 207, 221, 222, 226, 227, 241, 246, 252, 252, 263, 263, 282, 282, 299, 299, 300, 303, 318, 318, 328, 333, 358, 364, 366, 371, 398, 398, 401, 402, 408, 412, 450, 452, 491, 494, 513, 521, 534, 538, 559, 560, 569, 574, 627, 634], "q = (0, 1/2, 1)": [75, 99, 100, 105, 117, 117, 136, 138, 151, 153, 159, 160, 165, 172, 175, 179, 189, 189, 194, 206, 212, 214, 215, 218, 219, 225, 236, 238, 242, 247, 254, 258, 262, 275, 282, 290, 307, 311, 323, 337, 344, 348, 351, 362, 366, 371, 385, 391, 405, 406, 410, 415, 440, 450, 471, 507, 509, 511, 514, 544, 559, 576, 580, 583, 617, 639], "q = (0, 0, 3/2)": [107, 107, 109, 109, 119, 119, 136, 136, 155, 155, 159, 159, 174, 174, 177, 177, 179, 179, 206, 206, 211, 211, 217, 217, 223, 223, 225, 225, 238, 238, 257, 257, 267, 267, 303, 303, 315, 315, 330, 330, 335, 335, 355, 355, 366, 366, 394, 394, 400, 400, 405, 405, 447, 447, 492, 492, 516, 516, 525, 525, 580, 580, 601, 601, 611, 611]}, "dispersion_cm-1": {"(ζ, 0, 0)": {"ζ = 0": [0, 0, 0, 116, 116, 118, 123, 149, 153, 155, 159, 161, 161, 172, 173, 176, 176, 182, 188, 208, 211, 214, 220, 225, 235, 238, 242, 246, 253, 263, 263, 265, 266, 286, 296, 302, 311, 314, 316, 322, 332, 334, 340, 342, 378, 380, 382, 383, 399, 403, 422, 423, 435, 465, 497, 503, 503, 509, 538, 539, 549, 563, 563, 590, 592, 645], "ζ = 3/4*": [78, 92, 98, 107, 127, 131, 133, 139, 141, 152, 160, 166, 166, 168, 172, 177, 181, 198, 202, 204, 205, 211, 213, 219, 224, 230, 233, 240, 243, 250, 254, 255, 271, 285, 287, 299, 315, 316, 322, 326, 340, 340, 357, 357, 364, 378, 385, 395, 401, 404, 410, 412, 440, 450, 500, 500, 508, 516, 528, 539, 553, 564, 594, 597, 611, 629], "ζ = 3/2": [75, 99, 100, 105, 117, 117, 136, 138, 151, 153, 159, 160, 165, 172, 175, 179, 189, 189, 194, 206, 212, 214, 215, 218, 219, 225, 236, 238, 242, 247, 254, 258, 262, 275, 282, 290, 307, 311, 323, 337, 344, 348, 351, 362, 366, 371, 385, 391, 405, 406, 410, 415, 440, 450, 471, 507, 509, 511, 514, 544, 559, 576, 580, 583, 617, 639]}, "(ζ, ζ, 0)": {"ζ = 0": [0, 0, 0, 116, 116, 118, 123, 149, 153, 155, 159, 161, 161, 172, 173, 176, 176, 182, 188, 208, 211, 214, 220, 225, 235, 238, 242, 246, 253, 263, 263, 265, 266, 286, 296, 302, 311, 314, 316, 322, 332, 334, 340, 342, 378, 380, 382, 383, 399, 403, 422, 423, 435, 465, 497, 503, 503, 509, 538, 539, 549, 563, 563, 590, 592, 645], "ζ = 1/3*": [59, 79, 101, 111, 113, 116, 135, 144, 153, 156, 159, 160, 166, 173, 175, 181, 182, 186, 195, 201, 206, 211, 217, 221, 225, 235, 241, 245, 246, 248, 253, 261, 272, 283, 291, 299, 304, 307, 320, 331, 333, 346, 347, 362, 370, 378, 383, 393, 399, 407, 409, 416, 439, 456, 484, 503, 509, 521, 524, 543, 548, 567, 580, 598, 606, 638], "ζ = 1/2": [78, 100, 105, 106, 112, 123, 133, 139, 148, 153, 157, 162, 167, 173, 176, 182, 186, 191, 194, 207, 210, 212, 216, 220, 220, 222, 234, 243, 245, 246, 259, 262, 272, 284, 286, 295, 302, 308, 323, 340, 341, 345, 354, 356, 366, 380, 382, 396, 402, 405, 407, 415, 439, 451, 481, 503, 512, 515, 521, 546, 550, 569, 590, 601, 609, 634]}, "(0, 0, ζ)": {"ζ = 0": [0, 0, 0, 116, 116, 118, 123, 149, 153, 155, 159, 161, 161, 172, 173, 176, 176, 182, 188, 208, 211, 214, 220, 225, 235, 238, 242, 246, 253, 263, 263, 265, 266, 286, 296, 302, 311, 314, 316, 322, 332, 334, 340, 342, 378, 380, 382, 383, 399, 403, 422, 423, 435, 465, 497, 503, 503, 509, 538, 539, 549, 563, 563, 590, 592, 645], "ζ = 3/4*": [81, 82, 100, 106, 108, 129, 139, 143, 148, 149, 157, 159, 162, 165, 170, 175, 179, 189, 202, 206, 207, 211, 220, 220, 231, 236, 236, 238, 248, 250, 257, 263, 271, 282, 285, 299, 311, 316, 318, 327, 338, 339, 353, 358, 366, 368, 395, 398, 404, 404, 410, 412, 444, 446, 493, 507, 510, 521, 526, 535, 553, 558, 575, 611, 614, 628], "ζ = 3/2": [107, 107, 109, 109, 119, 119, 136, 136, 155, 155, 159, 159, 174, 174, 177, 177, 179, 179, 206, 206, 211, 211, 217, 217, 223, 223, 225, 225, 238, 238, 257, 257, 267, 267, 303, 303, 315, 315, 330, 330, 335, 335, 355, 355, 366, 366, 394, 394, 400, 400, 405, 405, 447, 447, 492, 492, 516, 516, 525, 525, 580, 580, 601, 601, 611, 611]}}, "density_of_states": {"bin_width_cm-1": 40, "percent_of_modes": [0, 2, 5, 11, 12, 12, 9, 8, 7, 7, 6, 3, 6, 5, 4, 3, 0]}, "mean_frequency_cm-1": 306, "mean_frequency_by_element_cm-1": {"Ca": 215, "Ir": 193, "O": 386}, "debye_temperature_of_the_mean_frequency_K": 587, "widest_gap_cm-1": 12, "branch_groups": [{"branches": 52, "range_cm-1": [0, 423], "kinetic_energy_percent": {"Ca": 46, "O": 44, "Ir": 10}}, {"branches": 14, "range_cm-1": [435, 645], "kinetic_energy_percent": {"O": 93}}], "zero_point_energy_meV_per_atom": 56.9, "vibrational_free_energy_meV_per_atom": {"50 K": 57, "100 K": 55, "200 K": 46, "298 K": 28, "600 K": -64, "1000 K": -244}, "vibrational_entropy_J_per_K_mol_atoms": {"50 K": 1.0, "100 K": 4.7, "200 K": 13.5, "298 K": 21.0, "600 K": 36.6, "1000 K": 48.9}, "isochoric_heat_capacity_J_per_K_mol_atoms": {"50 K": 2.6, "100 K": 8.7, "200 K": 16.8, "298 K": 20.4, "600 K": 23.6, "1000 K": 24.5}, "isochoric_specific_heat_at_298_K_J_per_g_K": 0.501, "mean_on_site_force_constant_N_per_m": {"Ca": 123, "Ir": 649, "O": 159}, "rms_displacement_along_one_axis_at_298_K_Å": {"Ca": 0.082, "Ir": 0.058, "O": 0.088}, "rms_displacement_along_one_axis_at_0_K_Å": {"Ca": 0.047, "Ir": 0.026, "O": 0.058}, "rms_displacement_by_axis_at_298_K_Å": {"Ca": {"c": 0.075, "perpendicular to c": 0.085}, "Ir": {"c": 0.051, "perpendicular to c": 0.061}, "O": {"c": 0.077, "perpendicular to c": 0.093}}}, "ground_state": {"method": "r²SCAN", "program": "dft", "energy_above_hull_meV_per_atom": 30, "magnetic_order": "ferromagnetic", "kind_of_order_is_decided_in_this_method": false}, "notes_on_the_results": {"notes": ["The zone's boundary is listed only where a wave doubles the cell. The softest mode there has 40% of its kinetic energy on Ir, 36% on Ca and 24% on O, and moves the atoms mostly perpendicular to c.", "It's calculated as a metal, without LO–TO splitting, so if the real crystal has a gap, the top of each band of modes may be too low.", "The forces are those of its calculated ferromagnetic order at 0 K.", "The remaining notes are on the crystal's structure and ground state.", "The magnetic order is undecided, since the lowest states are too close to rank with confidence.", "A distortion to a lower symmetry strains the crystal by up to 1.0% and shifts atoms by up to 0.03 Å, which is averaged out in the structure that is given."]}, "run_times": {"this_property": ["r²SCAN single point, 161 runs (spin-polarised): from 49 s (22 atoms, 256 k-points) to 14 min (44 atoms, 128 k-points) on 16 vCPUs, summing to 9.3 h.", "phonopy, phonon spectrum and thermal properties from given force constants (22 atoms): 2 s on 4 vCPUs (AMD EPYC).", "phonopy, phonon density of states from given force constants (22 atoms): 2 s on 4 vCPUs (AMD EPYC).", "phonopy, phonon dispersion from given force constants (22 atoms): 2 s on 4 vCPUs (AMD EPYC).", "Together these used 149 vCPU-hours."]}}